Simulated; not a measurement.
{"formula": "Rb3PbMg2Cl9", "space_group": "P-3m1", "property": "spin–orbit splittings at the band edges", "method": {"name": "r²SCAN with spin–orbit coupling", "program": "dft", "known_error": "In our tests on 11 semiconductors with no atom heavier than tellurium, r²SCAN's split-off energies were typically 5% under the measured ones (in Carrier and Wei, arXiv:cond-mat/0403409), while its gaps are usually too narrow, and its spin splittings have had only one test against measurement (Sakano et al., arXiv:1205.3005)."}, "notes": ["The bands, and so the gap, were made self-consistent with spin–orbit coupling, with no atom moved.", "The crystal has an inversion, which with time reversal keeps every level twofold, so no band's spins are split.", "The remaining notes are on the crystal's structure and ground state.", "Without spin–orbit coupling, the gap in r²SCAN+rVV10 of a halide of Tl or Pb is typically about 10% too narrow.", "With spin–orbit coupling a gap in r²SCAN+rVV10 is usually too narrow, so it needn't be nearer the real one than the gap without."], "values": {"r²SCAN_gap_without_the_coupling_eV": 4.58, "r²SCAN_gap_with_the_coupling_eV": 3.81, "valence_top_at": "K", "conduction_bottom_at": "A", "valence_spin_splitting_meV": 0, "valence_spin_splitting_coefficient_α_eV_Å": 0, "conduction_spin_splitting_meV": 0, "conduction_spin_splitting_coefficient_α_eV_Å": 0}, "structure": {"cell": {"a": 7.27, "c": 9.103}, "sites": [["Rb", "1a", 0, 0, 0], ["Rb", "2d", "1/3", "2/3", 0.3195], ["Pb", "1b", 0, 0, 0.5], ["Mg", "2d", "1/3", "2/3", 0.8487], ["Cl", "3e", 0.5, 0, 0], ["Cl", "6i", 0.1755, 0.8245, 0.6882]], "relaxed_in": "r²SCAN+rVV10", "starting_structure": "a calculated one from the Alexandria database"}, "ground_state": {"method": "r²SCAN+rVV10", "program": "dft", "energy_above_hull_meV_per_atom": 37, "magnetic_order": "none"}, "notes_on_the_results": {"notes": ["Without the coupling, the conduction edge at A has three levels within 419 meV. With it, the second pair of levels there lies 1.22 eV higher than the first, and the third 1.52 eV higher. The closest fit to one threefold level has a split-off energy of 1.32 eV. That doesn't count as a value, since levels so far apart may be unrelated, and fit by chance.", "Without the coupling, the valence edge isn't a threefold level that lies clear of the other bands, so it gets no split-off energy."]}, "run_times": {"this_property": ["r²SCAN single point, 2 runs (15 atoms): 11 s (36 k-points) and 11 s (100 k-points) on 4 vCPUs (Intel Xeon).", "r²SCAN single point with band energies, 2 runs (15 atoms, 36 k-points): 15 s (bands at 12 k-points) and 22 s (bands at 25 k-points) on 4 vCPUs (Intel Xeon).", "r²SCAN+SOC single point with band energies (15 atoms, 36 k-points, with a search for the band edges over many further k-points): 13 s on 16 vCPUs (Intel Xeon).", "Together these used 7.4 vCPU-minutes."]}}